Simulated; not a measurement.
{"formula": "HgAsCl3", "space_group": "P2_1/c", "property": "relaxed structure and formation energy", "method": {"name": "r²SCAN+rVV10", "program": "our DFT code", "known_error": "On crystals of molecules or chains in our tests, it missed measured formation enthalpies by 0.07 eV per atom and volumes by 3% on average. Its competing phases and elements may have used any of our builds. Put on one zero, their energies agreed within 0.13 meV per atom in nine of ten, but about one magnetic run in fifty ended in another state."}, "notes": ["The values with spin–orbit coupling rest on a further run, with no atom moved. All the others leave it out. In our tests on six compounds, our DFT code and VASP differed by 0.01 eV per atom on average in the coupling's effect on the formation energy.", "The hull is built from a list of measured and predicted phases of these elements, in the same method. Most of those were relaxed by a learned potential and then loosely by DFT, which in a few left the potential's cell as it was.", "A label such as Cl1 counts that element's sites, in the structure's order.", "Our list of phases has no other structure of this formula, so none was compared.", "The gap of a halide in r²SCAN+rVV10 is typically 25 to 35% too narrow, by our tests."], "values": {"formation_energy_eV_per_atom": -0.651, "energy_above_hull_meV_per_atom": 130, "cohesive_energy_eV_per_atom": 2.2, "band_gap_eV": 2.51, "gap_is_direct": false, "least_direct_gap_eV": 2.57, "density_g_per_cm3": 4.45, "volume_Å3_per_atom": 28.53, "magnetic_order": "none", "formation_energy_with_spin_orbit_eV_per_atom": -0.634, "band_gap_with_spin_orbit_eV": 2.47, "least_direct_gap_with_spin_orbit_eV": 2.52, "dimensions_of_bonding": 1, "is_polar": false, "nearest_neighbours_Å": {"As–Cl": 2.2, "Hg–As": 3.08}, "neighbours": {"Hg": "2 As at 3.08 and 3.17 Å (112° apart) [2 more As at 4.50 to 4.56 Å]", "As": "3 Cl (1 at 2.20, 1 at 2.21 and 1 at 2.26 Å) and 2 Hg at 3.08 and 3.17 Å", "Cl1": "1 As at 2.26 Å", "Cl2": "1 As at 2.20 Å", "Cl3": "1 As at 2.21 Å"}, "shortest_distances_of_other_pairs_Å": {"Hg–Cl": 3.35}, "lowest_mixture_of_other_formulas": [{"formula": "AsCl3", "space_group": "P2_12_12_1", "share_of_atoms": 0.533, "formation_energy_eV_per_atom": -0.905, "structure_is_from": "the Materials Project"}, {"formula": "Hg2AsCl2", "space_group": "C2/m", "share_of_atoms": 0.333, "formation_energy_eV_per_atom": -0.599, "structure_is_from": "the Materials Project"}, {"formula": "HgCl", "space_group": "I4/mmm", "share_of_atoms": 0.133, "formation_energy_eV_per_atom": -0.738, "structure_is_from": "the Materials Project"}], "energy_above_that_mixture_meV_per_atom": 130}, "structure": {"cell": {"a": 9.507, "b": 6.255, "c": 12.682, "beta": 130.83}, "sites": [["Hg", "4e", 0.2063, 0.1892, 0.2795], ["As", "4e", 0.1725, 0.5802, 0.9654], ["Cl", "4e", 0.1183, 0.7499, 0.0936], ["Cl", "4e", 0.3346, 0.6611, 0.4711], ["Cl", "4e", 0.4062, 0.1162, 0.6386]], "relaxed_in": "r²SCAN+rVV10", "before_relaxation": {"source": "a calculated one from the Alexandria database", "space_group": "P2_1/c", "cell": {"a": 10.289, "b": 6.822, "c": 14.127, "beta": 129.01}, "sites": [["Hg", "4e", 0.1783, 0.1866, 0.2758], ["As", "4e", 0.1816, 0.5913, 0.9796], ["Cl", "4e", 0.1194, 0.7383, 0.0886], ["Cl", "4e", 0.3312, 0.6712, 0.4835], ["Cl", "4e", 0.3871, 0.0976, 0.6248]]}}, "notes_on_the_results": {"notes": ["DFT reaches this structure both by itself and after a learned potential has taken the relaxation's first steps. No distortion of lower symmetry was looked for, except any that an order of spins or orbitals brings, so the crystal may be unstable against one.", "The strongest bonds, judged by their lengths, form chains, and the shortest contact between those is As–Cl at 3.12 Å.", "The formation energy is relative to solid Hg, grey As and Cl₂ molecules.", "No moments survive from a start with parallel spins.", "The band gap is indirect, from the zone-boundary point k = (0.5, 0, 0) to Γ. The least direct gap lies at the zone-boundary point k = (0.5, 0, 0). Here k is in the reciprocal axes of the conventional cell."]}, "run_times": {"relaxation_and_ground_state": ["The learned potential PET-MAD, first guess at the structure, which DFT may not use (20 atoms): 11 s on 4 vCPUs (Intel Xeon).", "Our DFT code, r²SCAN+rVV10 single point, 2 runs (20 atoms, spin-polarised): 13 s (18 k-points) and 24 s (12 k-points) on 16 vCPUs (Intel Xeon).", "Our DFT code, r²SCAN+rVV10 single point (20 atoms, 12 k-points): 16 s on 4 vCPUs (Intel Xeon).", "Our DFT code, r²SCAN+rVV10 relaxation, 4 runs (20 atoms): from 9 s (12 k-points, 2 steps) to 57 s (18 k-points, 9 steps) on 16 vCPUs (Intel Xeon), summing to 1.7 min.", "Our DFT code, r²SCAN+rVV10 single point with band energies, 2 runs (20 atoms, 18 k-points): 22 s (bands at 31 k-points) and 29 s (bands at 61 k-points) on 16 vCPUs (Intel Xeon).", "Our DFT code, r²SCAN+rVV10+SOC single point with band energies (20 atoms, 12 k-points, bands at 14 k-points): 15 s on 16 vCPUs (AMD EPYC).", "Together these used 56 vCPU-minutes."]}}